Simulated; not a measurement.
{"formula": "Sr2Zn3SnGe4", "space_group": "P-4m2", "property": "plasma frequency and Fermi velocity", "method": {"name": "r²SCAN", "program": "The DFT code and BoltzTraP2 26.3.1", "known_error": "In our tests on 28 metals, its plasma frequencies missed the measured ones by 13% in the median and were mostly too high, most of all in the magnets Fe and FeSn, at 1.7 and 2.6 times the measured."}, "notes": ["BoltzTraP2 interpolated the bands from 600 irreducible k-points. The sums over the Fermi surface are at 300 K, without spin–orbit coupling. The plasma frequency is Drude's, unscreened. All electrons are taken to have one mean free path λ, which isn't calculated. Correlations that make electrons heavier are left out."], "values": {"plasma_frequency_eV": 5.55, "rms_fermi_velocity_1e5_m_per_s": 12.1, "resistivity_times_mean_free_path_1e-16_ohm_m2": 20.4, "lowest_plasma_frequency_eV": 0.7, "highest_plasma_frequency_eV": 6.78, "resistivity_times_mean_free_path_along_best_axis_1e-16_ohm_m2": 13.7, "resistivity_times_mean_free_path_along_worst_axis_1e-16_ohm_m2": 869}, "structure": {"cell": {"a": 4.603, "c": 10.401}, "sites": [["Sr", "2g", 0, 0.5, 0.2659], ["Zn", "1a", 0, 0, 0], ["Zn", "2g", 0, 0.5, 0.6201], ["Sn", "1b", 0.5, 0.5, 0], ["Ge", "1c", 0.5, 0.5, 0.5], ["Ge", "1d", 0, 0, 0.5], ["Ge", "2g", 0, 0.5, 0.8603]], "relaxed_in": "r²SCAN", "starting_structure": "a calculated one from the Alexandria database"}, "ground_state": {"method": "r²SCAN", "program": "dft", "energy_above_hull_meV_per_atom": 82, "magnetic_order": "none"}, "notes_on_the_results": {"notes": ["The plasma frequency is 6.78 eV in the ab plane and 0.70 along c, with a root mean square of 5.55. On their own k-mesh, these sums have 0.18 states per eV and atom at the Fermi level.", "The resistivity times λ is 13.7 × 10⁻¹⁶ Ω m² in the ab plane and 869 along c, with a harmonic mean of 20.4."]}, "run_times": {"this_property": ["r²SCAN single point with band energies (10 atoms, 196 k-points, bands at 42 k-points): 29 s on 4 vCPUs (AMD EPYC).", "r²SCAN single point with band energies, 6 runs (10 atoms, 196 k-points): from 14 s (bands at 105 k-points) to 59 s (bands at 320 k-points) on 16 vCPUs (AMD EPYC), summing to 3.0 min.", "BoltzTraP2, band interpolation and Boltzmann transport, 4 runs (10 atoms, 4 bands): from 9 s (105 irreducible k-points) to 10 s (600 irreducible k-points) on 4 vCPUs (AMD EPYC), summing to 39 s.", "Together these used 53 vCPU-minutes."]}}